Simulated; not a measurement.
{"formula": "Rb3YbV2O8", "space_group": "P-3m1", "property": "band gap", "method": {"name": "HSE06, without phonons or spin–orbit coupling", "program": "dft", "known_error": "We have no test on such magnets, and in our tests on 44 magnetic insulators of 3d metals HSE06 missed the measured gap by 0.7 eV on average."}, "notes": ["The least direct gap is taken within one spin.", "HSE06's band edges were sought on its k-mesh, at points where the ground state's bands lie at or near their edges, and where its own levels pointed to a narrower gap. So a place that symmetry doesn't fix is usually taken from those bands, and is only rough.", "Spin–orbit coupling, which is left out, splits a partly filled f shell, and may change this gap markedly.", "Coordinates of k are in the reciprocal axes of the conventional cell.", "The remaining notes are on the crystal's structure and ground state.", "r²SCAN binds trivalent Yb too weakly, by about 0.6 eV for each Yb atom beyond its usual error, and divalent YbCl₂ by 0.4, in our tests against measurement. It also puts Yb's filled 4f levels too high, which narrows the gap of a compound of divalent Yb or closes it.", "r²SCAN can choose the wrong magnetic order, or give one to a crystal that really has none."], "caution": "The crystal's structure or ground state is in some doubt; see the notes after the results.", "values": {"band_gap_eV": 4.74, "gap_type": "indirect, but nearly direct", "valence_top_at": "M", "conduction_bottom_at": "near k = (0.17, 0.17, 0)", "least_direct_gap_eV": 4.76, "least_direct_gap_at": "M", "band_gap_with_spin_orbit_eV": null}, "structure": {"cell": {"a": 5.965, "c": 7.821}, "sites": [["Rb", "1a", 0, 0, 0], ["Rb", "2d", "1/3", "2/3", 0.2999], ["Yb", "1b", 0, 0, 0.5], ["V", "2d", "1/3", "2/3", 0.7397], ["O", "2d", "1/3", "2/3", 0.9505], ["O", "6i", 0.175, 0.825, 0.6652]], "relaxed_in": "r²SCAN", "starting_structure": "a calculated one from the Alexandria database"}, "ground_state": {"method": "r²SCAN", "program": "dft", "energy_above_hull_meV_per_atom": 0, "band_gap_eV": 0.99, "band_gap_with_spin_orbit_eV": 0.73, "magnetic_order": "ferromagnetic", "kind_of_order_is_decided_in_this_method": false}, "notes_on_the_results": {"notes": ["Both edges belong to the minority spin.", "HSE06 with spin–orbit coupling isn't set up here for magnets. The change that the coupling makes in r²SCAN would leave a gap of 4.48 eV, but what it does to this partly filled shell there needn't hold in HSE06.", "The remaining notes are on the crystal's structure and ground state.", "The magnetic order is undecided, since the lowest states are too close to rank with confidence."]}, "run_times": {"this_property": ["HSE06 single point with band energies (14 atoms, 36 k-points, bands at 3 k-points, spin-polarised): 3.5 min on 16 vCPUs (Intel Xeon)."]}}